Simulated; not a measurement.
{"formula": "Y5Mg", "space_group": "P4/mmm", "property": "magnetic moments under pressure", "method": {"name": "r²SCAN, from cells of slightly less and more volume with the shape and atoms relaxed, at 0 K", "program": "dft", "known_error": "In our tests of r²SCAN on three strongly magnetic metals, the net moment's fall with pressure was within 12% of the measured one in two of them, but three times too small in YFe₂, and in 29 crystals whose d ln m/d ln V was 1 or more, another meta-GGA found no magnetic order in half, and typically differed by a factor of two in the rest."}, "notes": ["The remaining notes are on the crystal's structure and ground state.", "r²SCAN can give a metal moments that are too large, or that the real one lacks, and can choose the wrong order."], "caution": "The crystal's structure or ground state is in some doubt; see the notes after the results.", "values": {"log_moment_slope_with_log_volume": 0.39, "hydrostatic_bulk_modulus_GPa": 40.6}, "structure": {"cell": {"a": 3.753, "c": 13.428}, "sites": [["Y", "1a", 0, 0, 0], ["Y", "2g", 0, 0, 0.3525], ["Y", "2h", 0.5, 0.5, 0.1743], ["Mg", "1d", 0.5, 0.5, 0.5]], "relaxed_in": "r²SCAN", "starting_structure": "a calculated one from the Alexandria database"}, "ground_state": {"method": "r²SCAN", "program": "dft", "energy_above_hull_meV_per_atom": 34, "magnetic_order": "antiferromagnetic", "kind_of_order_is_decided_in_this_method": false}, "notes_on_the_results": {"notes": ["With 2% less and more volume (steps of 0.02 in ln V), and the shape and atoms relaxed, in the same magnetic order, the pressure changes by +0.84 and −0.79 GPa, which is a bulk modulus of 40.6 GPa. Each 1% of volume changes a by 0.32% and c by 0.36%.", "The integral of the spin density's size, which is 0.60 μB per atom, changes by −0.83% when squeezed and by +0.73% when stretched, so d ln m/d ln V is 0.39.", "The remaining notes are on the crystal's structure and ground state.", "The magnetic order is undecided, since the lowest states are too close to rank with confidence.", "Against the structure on which the magnetic orders were first compared, the lowest one's relaxation strains the crystal by up to 1.7% and shifts atoms by up to 0.08 Å."]}, "run_times": {"this_property": ["r²SCAN relaxation in a fixed cell, 5 runs (6 atoms, 484 k-points, spin-polarised): from 18 s (1 step) to 39 s (3 steps) on 16 vCPUs (AMD EPYC), summing to 2.4 min."]}}